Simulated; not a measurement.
{"formula": "La8AgSn2", "space_group": "C2/m", "property": "optical response and colour of a metal", "method": {"name": "r²SCAN", "program": "dft", "known_error": "In our tests on 21 metals, its reflectance near 633 nm missed the measured one by 4 percentage points in the median, but by 19 to 28 in copper, TiN and AuAl₂, and in an earlier test by 38 in VN."}, "notes": ["The spectrum is that of independent particles, without local fields or spin–orbit coupling. The free electrons' damping isn't calculated, but taken as 0.1 eV. The transitions between bands are smeared by 0.1 eV, and their lifetimes, which would smooth peaks and dips, are left out.", "A reflectance is a flat surface's at normal incidence, and the colour is that of its mirror reflection in daylight. They and ε are means over polarisations. The film is free-standing and has that mean ε, and the sunlight is AM1.5G. The sphere is far smaller than the wavelength, and a value for a range is a mean over photon energy.", "r²SCAN misplaces the f levels of La, so the transitions from or to them are unreliable.", "The lowest plasmon is taken as the first energy at which ε₁ rises through zero with an ε₂ under 2, or under 5 if that zero is sharp. The strongest peak of energy loss can lie far higher. Over 8 eV ε₁ often grazes zero, so the plasmon can be many eV wide, and another zero could have counted. Its energy hasn't been tested against measurement."], "structure": {"cell": {"a": 20.297, "b": 5.347, "c": 7.064, "beta": 106.61}, "sites": [["La", "4i", 0.0909, 0, 0.4692], ["La", "4i", 0.1552, 0, 0.9909], ["La", "4i", 0.2845, 0, 0.6934], ["La", "4i", 0.4866, 0, 0.2175], ["Ag", "2a", 0, 0, 0], ["Sn", "4i", 0.3235, 0, 0.2629]], "relaxed_in": "r²SCAN", "starting_structure": "a calculated one from the Alexandria database"}, "values": {"unscreened_plasma_energy_of_free_electrons_eV": 1.94, "least_unscreened_plasma_energy_over_polarisations_eV": 1.5, "polarisation_of_plasmon_and_onset": "in the direction in which the crystal conducts best", "lowest_plasmon_eV": 11.52, "interband_onset_eV": null, "reflectance_percent": {"450 nm": 53, "550 nm": 56, "633 nm": 58, "650 nm": 58}, "permittivity_at_633_nm": {"ε1": -4.7, "ε2": 18}, "interband_ε2": {"0.5 eV": 84, "0.75 eV": 53, "1 eV": 39, "1.25 eV": 33, "1.5 eV": 27, "2 eV": 18, "3 eV": 12, "5 eV": 5.0}, "plasmonic_quality_−ε1/ε2_at_633_nm": 0.26, "colour_CIELAB": {"L*": 80, "a*": 0, "b*": 3, "C*": 3}, "sunlight_absorbed_by_an_opaque_piece_percent": 39, "daylight_through_a_10_nm_film_percent": 26, "width_of_hyperbolic_range_eV": 0.0, "absorption_of_a_small_sphere_in_water_um2_per_um3": {"400 to 700 nm": 19, "700 to 1350 nm": 4.9}, "mean_interband_ε2_from_800_to_2500_nm": 44}, "ground_state": {"method": "r²SCAN", "program": "dft", "energy_above_hull_meV_per_atom": 42, "magnetic_order": "none"}, "notes_on_the_results": {"notes": ["The free electrons' plasma energy is 1.94 eV (2.1 at 3° from c, 2.1 along b and 1.5 nearly perpendicular to the bc plane). The plasmon is given for light polarised in the direction in which the crystal conducts best. With the transitions between bands, the lowest plasmon lies at 11.52 eV, where that polarisation's ε₁ rises through zero and ε₂, with the free electrons' part, is 0.54.", "For light polarised in the direction in which the crystal conducts best, the ε₂ of the transitions between bands is already over 1 at 0.3 eV, the lowest energy that is looked at, so no onset is given. A clear window, in which it stays under 1 just above the plasmon, is looked for only where the plasmon lies under 5 eV.", "At 633 nm, depending on the polarisation, the reflectance runs from 57 to 60%, a contrast of 3 points.", "The absorption of a small sphere of it in water has no strong, clear peak between 0.5 and 5 eV, but rises to 99 μm² per μm³ by 5 eV. The sphere's plasmon needs ε₁ near −3.5 and a small ε₂.", "From 0.3 eV, the lowest energy that is looked at, to 1.34 eV, ε₁ is negative for one polarisation and positive for another. But to count as hyperbolic it has to be larger in size than ε₂ in both, and no such range is 0.05 eV wide. Within that stretch it comes nearest at 0.54 eV, where ε is −16 + 92i along c and 12 + 73i perpendicular to the bc plane."]}, "run_times": {"this_property": ["r²SCAN single point with independent-particle optics (11 atoms, 196 k-points, 263 bands, k·p interpolation between the k-points): 1.7 min on 16 vCPUs (AMD EPYC)."]}}